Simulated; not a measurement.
{"material": "β-Al₀.₇₅Ga₁.₂₅O₃/β-Al₁.₂₅Ga₀.₇₅O₃ on β-Al₀.₇₅Ga₁.₂₅O₃(001)", "family": "junctions of β-Ga₂O₃'s alloys", "design": {"substrate": "beta-Al0.75Ga1.25O3", "face": "001", "first": "beta-Al0.75Ga1.25O3", "second": "beta-Al1.25Ga0.75O3"}, "junction": "β-Al₀.₇₅Ga₁.₂₅O₃/β-Al₁.₂₅Ga₀.₇₅O₃ on β-Al₀.₇₅Ga₁.₂₅O₃(001)", "structure": "β-gallia", "substrate": "β-Al₀.₇₅Ga₁.₂₅O₃", "face": "(001)", "method": {"program": "dft", "version": "0.2.0 for most permittivities and relaxations of superlattices", "settings": "PAW at 520 eV. Each layer is relaxed in r²SCAN as a strained bulk crystal. Its band edges are those of a dielectric-dependent hybrid, which is PBE0 with its share of exact exchange set once to the inverse of the layer's electronic permittivity in r²SCAN. r²SCAN adds the shifts from a finer k-mesh and from spin–orbit coupling. The potentials at the atoms of an r²SCAN superlattice line up the two layers, whose middles are held while the interfaces relax, and the barriers are the mean of its two interfaces'."}, "check_against_measurements": {"summary": "The barrier for electrons was compared with 10 measured junctions of β-(Al,Ga)₂O₃ on β-Ga₂O₃ (Bhuiyan et al., 2020, 2021 and 2023; Wakabayashi et al., 2018), each a valence offset from photoemission plus measured gaps, with up to 52% Al, which was rounded to eighths. Its mean error was 0.07 eV in a value and 0.12 eV in a change between two junctions, but nine of the ten come from one laboratory and are uncertain by 0.15 to 0.2 eV, and four are on (100), which isn't offered here since its calculated value depends by up to 0.2 eV on where the alloy's cell is cut. The barrier for holes, on which the type of alignment rests, failed its check, and the face's effect, alloys with In or more Al, other substrates and the gaps are unchecked.", "properties": {"barrier for electrons": {"bar": "met", "least_change_taken_as_resolved": "0.2 eV"}}, "failed": {"barrier for holes": "an error in a change of 0.133 eV, against a bar of 0.06 and 0.125 for predicting no change"}}, "warnings": "An alloy is one small ordered cell, the interfaces are undoped, and the atoms don't vibrate. Whether a layer could be grown, or would relax its strain, separate or take another structure, is untested.", "definitions": "The barrier for electrons is the second layer's conduction edge less the first's, and that for holes is the first's valence edge less the second's. Of the four methods, the last is the result, and the only one that the check against measurements speaks of. The substrate only sets the lattice in the plane. Strain is positive under tension, against a lattice that in an alloy is interpolated linearly between calculated ones.", "barriers_from_the_first_layer_into_the_second_eV": {"r²SCAN": {"electrons": 0.442, "holes": -0.01}, "HSE06": {"electrons": 0.414, "holes": 0.022}, "dielectric-dependent hybrid": {"electrons": 0.481, "holes": 0.152}, "that hybrid with spin–orbit coupling": {"electrons": 0.481, "holes": 0.152}}, "calculated_alignment": "straddling (type I)", "layers": [{"material": "β-Al₀.₇₅Ga₁.₂₅O₃", "is_an_ordered_model_of_an_alloy": true, "strains_along_the_cell_vectors_in_the_plane_percent": [0.0, 0.0], "principal_strains_in_the_plane_percent": [-0.0, 0.0], "strain_along_the_growth_percent": -0.12, "mean_bonds_A": {"Al–O": 1.936, "Ga–O": 1.987, "Ga–O in tetrahedra": 1.843}, "electronic_permittivity_r2scan": 3.45, "share_of_exact_exchange": 0.29, "orbitals_of_the_edges_r2scan": {"valence": {"O 2p": 0.98, "Ga 4p": 0.008}, "conduction": {"O 2s": 0.309, "O 2p": 0.052, "Al 3s": 0.131, "Ga 4s": 0.496, "Ga 4p": 0.011}}, "gap_eV": {"r²SCAN": 3.657, "HSE06": 4.79, "dielectric-dependent hybrid": 5.936, "that hybrid with spin–orbit coupling": 5.937}, "structure_before_relaxing_A": {"symbols": ["O", "O", "O", "O", "O", "O", "O", "O", "O", "O", "O", "O", "Al", "Al", "Al", "Ga", "Ga", "Ga", "Ga", "Ga"], "cell": [[12.086, 0.0, 0.0], [0.0, 2.991, 0.0], [-1.378429, 0.0, 5.569971]], "positions": [[1.842563, 0.0, 0.612697], [7.885563, 1.4955, 0.612697], [5.6404, 0.0, 1.431483], [11.6834, 1.4955, 1.431483], [9.392749, 0.0, 2.434077], [3.349749, 1.4955, 2.434077], [1.314823, 0.0, 3.135894], [7.357823, 1.4955, 3.135894], [5.067172, 0.0, 4.138489], [-0.975828, 1.4955, 4.138489], [8.865009, 0.0, 4.957274], [2.822009, 1.4955, 4.957274], [7.543933, 0.0, 1.748971], [1.500933, 1.4955, 1.748971], [3.163638, 0.0, 3.821], [9.206638, 1.4955, 3.821], [10.715682, 0.0, 1.141844], [4.672682, 1.4955, 1.141844], [-0.008111, 0.0, 4.428127], [6.034889, 1.4955, 4.428127]]}, "structure_after_relaxing_A": {"symbols": ["O", "O", "O", "O", "O", "O", "O", "O", "O", "O", "O", "O", "Al", "Al", "Al", "Ga", "Ga", "Ga", "Ga", "Ga"], "cell": [[12.086, 0.0, 0.0], [0.0, 2.991, 0.0], [-1.407807, 0.0, 5.5634]], "positions": [[1.835889, -0.0, 0.670861], [7.821627, 1.4955, 0.634397], [5.668664, 0.0, 1.426288], [11.758487, 1.4955, 1.457143], [9.334858, -0.0, 2.393443], [3.313077, 1.4955, 2.437972], [1.347938, 0.0, 3.127194], [7.315649, 1.4955, 3.090827], [4.972767, -0.0, 4.112704], [-0.989107, 1.4955, 4.137924], [8.827507, -0.0, 4.968665], [2.811166, 1.4955, 4.903993], [7.50264, 0.0, 1.741779], [1.508095, 1.4955, 1.780607], [3.153061, 0.0, 3.79119], [9.191885, 1.4955, 3.804368], [10.735992, 0.0, 1.164483], [4.650844, 1.4955, 1.124134], [0.026478, 0.0, 4.449962], [5.99441, 1.4955, 4.41607]]}}, {"material": "β-Al₁.₂₅Ga₀.₇₅O₃", "is_an_ordered_model_of_an_alloy": true, "strains_along_the_cell_vectors_in_the_plane_percent": [0.93, 1.12], "principal_strains_in_the_plane_percent": [0.93, 1.12], "strain_along_the_growth_percent": -0.62, "mean_bonds_A": {"Al–O": 1.941, "Al–O in tetrahedra": 1.789, "Ga–O in tetrahedra": 1.842}, "electronic_permittivity_r2scan": 3.26, "share_of_exact_exchange": 0.307, "orbitals_of_the_edges_r2scan": {"valence": {"O 2p": 0.98, "Al 3p": 0.006, "Ga 4p": 0.006}, "conduction": {"O 2s": 0.307, "O 2p": 0.063, "Al 3s": 0.241, "Ga 4s": 0.379, "Ga 4p": 0.006}}, "gap_eV": {"r²SCAN": 4.089, "HSE06": 5.226, "dielectric-dependent hybrid": 6.57, "that hybrid with spin–orbit coupling": 6.57}, "structure_before_relaxing_A": {"symbols": ["O", "O", "O", "O", "O", "O", "O", "O", "O", "O", "O", "O", "Al", "Al", "Al", "Al", "Al", "Ga", "Ga", "Ga"], "cell": [[12.086, 0.0, 0.0], [0.0, 2.991, 0.0], [-1.364242, 0.0, 5.488405]], "positions": [[1.844123, 0.0, 0.603725], [7.887123, 1.4955, 0.603725], [5.644046, 0.0, 1.41052], [11.687046, 1.4955, 1.41052], [9.398948, 0.0, 2.398433], [3.355948, 1.4955, 2.398433], [1.32281, 0.0, 3.089972], [7.36581, 1.4955, 3.089972], [5.077712, 0.0, 4.077885], [-0.965288, 1.4955, 4.077885], [8.877634, 0.0, 4.884681], [2.834634, 1.4955, 4.884681], [7.548388, 0.0, 1.723359], [1.505388, 1.4955, 1.723359], [3.17337, 0.0, 3.765046], [9.21637, 1.4955, 3.765046], [10.71859, 0.0, 1.125123], [4.67559, 1.4955, 1.125123], [0.003167, 0.0, 4.363282], [6.046167, 1.4955, 4.363282]]}, "structure_after_relaxing_A": {"symbols": ["O", "O", "O", "O", "O", "O", "O", "O", "O", "O", "O", "O", "Al", "Al", "Al", "Al", "Al", "Ga", "Ga", "Ga"], "cell": [[12.086, 0.0, 0.0], [0.0, 2.991, 0.0], [-1.412241, 0.0, 5.487473]], "positions": [[1.767658, 0.0, 0.646979], [7.85606, 1.4955, 0.631714], [5.710973, 0.0, 1.435951], [11.660725, 1.4955, 1.411748], [9.389708, 0.0, 2.365481], [3.287113, 1.4955, 2.391226], [1.311007, 0.0, 3.083172], [7.400501, 1.4955, 3.0996], [4.974552, 0.0, 4.048538], [-1.055127, 1.4955, 4.050866], [8.917464, 0.0, 4.897918], [2.815508, 1.4955, 4.849181], [7.563445, 0.0, 1.738451], [1.443262, 1.4955, 1.739978], [3.134505, 0.0, 3.73707], [9.202101, 1.4955, 3.767019], [10.725701, 0.0, 1.136093], [4.679729, 1.4955, 1.135692], [-0.049101, 0.0, 4.360165], [6.001807, 1.4955, 4.347882]]}}], "superlattice": {"thicknesses_A": {"β-Al₀.₇₅Ga₁.₂₅O₃": 13.9, "β-Al₁.₂₅Ga₀.₇₅O₃": 13.7}, "atoms_held": [1, 4, 7, 10, 13, 16, 19, 21, 23, 25, 26, 28, 31, 34, 37, 39, 41, 44, 46, 48, 51, 53, 54, 56, 58, 60, 63, 66, 69, 72, 75, 78, 80, 82, 85, 88, 91, 93, 95, 98], "structure_before_relaxing_A": {"symbols": ["O", "O", "O", "O", "O", "O", "O", "O", "O", "O", "O", "O", "O", "O", "O", "O", "O", "O", "O", "O", "O", "O", "O", "O", "O", "O", "O", "O", "O", "O", "Al", "Al", "Al", "Al", "Al", "Al", "Al", "Al", "Ga", "Ga", "Ga", "Ga", "Ga", "Ga", "Ga", "Ga", "Ga", "Ga", "Ga", "Ga", "O", "O", "O", "O", "O", "O", "O", "O", "O", "O", "O", "O", "O", "O", "O", "O", "O", "O", "O", "O", "O", "O", "O", "O", "O", "O", "O", "O", "O", "O", "Al", "Al", "Al", "Al", "Al", "Al", "Al", "Al", "Al", "Al", "Al", "Al", "Ga", "Ga", "Ga", "Ga", "Ga", "Ga", "Ga", "Ga"], "cell": [[12.086, 0.0, 0.0], [0.0, 2.991, 0.0], [5.03588, 0.0, 27.627182]], "positions": [[1.835889, 0.0, 0.670861], [12.514082, 0.0, 6.234261], [11.106275, 0.0, 11.797661], [7.821627, 1.4955, 0.634397], [6.41382, 1.4955, 6.197797], [5.006013, 1.4955, 11.761197], [5.668664, 0.0, 1.426288], [4.260857, 0.0, 6.989688], [2.85305, 0.0, 12.553088], [11.758487, 1.4955, 1.457143], [10.35068, 1.4955, 7.020543], [8.942873, 1.4955, 12.583943], [9.334858, 0.0, 2.393443], [7.927051, 0.0, 7.956843], [6.519244, 0.0, 13.520243], [3.313077, 1.4955, 2.437972], [1.90527, 1.4955, 8.001372], [12.583463, 1.4955, 13.564772], [1.347938, 0.0, 3.127194], [12.026131, 0.0, 8.690594], [7.315649, 1.4955, 3.090827], [5.907842, 1.4955, 8.654227], [4.972767, 0.0, 4.112704], [3.56496, 0.0, 9.676104], [11.096893, 1.4955, 4.137924], [9.689086, 1.4955, 9.701324], [8.827507, 0.0, 4.968665], [7.4197, 0.0, 10.532065], [2.811166, 1.4955, 4.903993], [13.489359, 1.4955, 10.467393], [7.50264, 0.0, 1.741779], [6.094833, 0.0, 7.305179], [4.687026, 0.0, 12.868579], [1.508095, 1.4955, 1.780607], [12.186288, 1.4955, 7.344007], [10.778481, 1.4955, 12.907407], [3.153061, 0.0, 3.79119], [1.745254, 0.0, 9.35459], [9.191885, 1.4955, 3.804368], [7.784078, 1.4955, 9.367768], [10.735992, 0.0, 1.164483], [9.328185, 0.0, 6.727883], [7.920378, 0.0, 12.291283], [4.650844, 1.4955, 1.124134], [3.243037, 1.4955, 6.687534], [13.92123, 1.4955, 12.250934], [12.112478, 0.0, 4.449962], [10.704671, 0.0, 10.013362], [5.99441, 1.4955, 4.41607], [4.586603, 1.4955, 9.97947], [9.62802, 0.0, 17.299216], [8.215779, 0.0, 22.786689], [3.630422, 1.4955, 17.283951], [14.304181, 1.4955, 22.771424], [13.571335, 0.0, 18.088188], [12.159094, 0.0, 23.575661], [7.435087, 1.4955, 18.063985], [6.022846, 1.4955, 23.551458], [5.16407, 0.0, 19.017718], [15.837829, 0.0, 24.505191], [11.147475, 1.4955, 19.043463], [9.735234, 1.4955, 24.530936], [10.58361, 0.0, 14.247936], [9.171369, 0.0, 19.735409], [7.759128, 0.0, 25.222882], [4.587104, 1.4955, 14.264364], [15.260863, 1.4955, 19.751837], [13.848622, 1.4955, 25.23931], [14.247155, 0.0, 15.213302], [12.834914, 0.0, 20.700775], [11.422673, 0.0, 26.188248], [8.217476, 1.4955, 15.21563], [6.805235, 1.4955, 20.703103], [5.392994, 1.4955, 26.190576], [6.104067, 0.0, 16.062682], [4.691826, 0.0, 21.550155], [15.365585, 0.0, 27.037628], [12.088111, 1.4955, 16.013945], [10.67587, 1.4955, 21.501418], [9.263629, 1.4955, 26.988891], [15.423807, 0.0, 18.390688], [14.011566, 0.0, 23.878161], [9.303624, 1.4955, 18.392215], [7.891383, 1.4955, 23.879688], [12.407108, 0.0, 14.901834], [10.994867, 0.0, 20.389307], [9.582626, 0.0, 25.87678], [6.388704, 1.4955, 14.931783], [4.976463, 1.4955, 20.419256], [15.650222, 1.4955, 25.906729], [6.500063, 0.0, 17.78833], [5.087822, 0.0, 23.275803], [12.540091, 1.4955, 17.787929], [11.12785, 1.4955, 23.275402], [9.223502, 0.0, 15.524929], [7.811261, 0.0, 21.012402], [6.39902, 0.0, 26.499875], [3.18841, 1.4955, 15.512646], [13.862169, 1.4955, 21.000119], [12.449928, 1.4955, 26.487592]]}, "structure_after_relaxing_A": {"symbols": ["O", "O", "O", "O", "O", "O", "O", "O", "O", "O", "O", "O", "O", "O", "O", "O", "O", "O", "O", "O", "O", "O", "O", "O", "O", "O", "O", "O", "O", "O", "Al", "Al", "Al", "Al", "Al", "Al", "Al", "Al", "Ga", "Ga", "Ga", "Ga", "Ga", "Ga", "Ga", "Ga", "Ga", "Ga", "Ga", "Ga", "O", "O", "O", "O", "O", "O", "O", "O", "O", "O", "O", "O", "O", "O", "O", "O", "O", "O", "O", "O", "O", "O", "O", "O", "O", "O", "O", "O", "O", "O", "Al", "Al", "Al", "Al", "Al", "Al", "Al", "Al", "Al", "Al", "Al", "Al", "Ga", "Ga", "Ga", "Ga", "Ga", "Ga", "Ga", "Ga"], "cell": [[12.086, 0.0, 0.0], [0.0, 2.991, 0.0], [5.03588, 0.0, 27.627182]], "positions": [[1.818387, 0.0, 0.676594], [12.514082, 0.0, 6.234261], [11.105548, 0.0, 11.788214], [7.837916, 1.4955, 0.64527], [6.41382, 1.4955, 6.197797], [5.023262, 1.4955, 11.769597], [5.677682, 0.0, 1.435799], [4.260857, 0.0, 6.989688], [2.878689, 0.0, 12.566164], [11.74611, 1.4955, 1.46273], [10.35068, 1.4955, 7.020543], [8.93635, 1.4955, 12.565789], [9.340054, 0.0, 2.389569], [7.927051, 0.0, 7.956843], [6.523274, 0.0, 13.565847], [3.308703, 1.4955, 2.440535], [1.90527, 1.4955, 8.001372], [12.581053, 1.4955, 13.548468], [1.346143, 0.0, 3.130878], [12.026131, 0.0, 8.690594], [7.320165, 1.4955, 3.096316], [5.907842, 1.4955, 8.654227], [4.972526, 0.0, 4.111695], [3.56496, 0.0, 9.676104], [11.097632, 1.4955, 4.144561], [9.689086, 1.4955, 9.701324], [8.827507, 0.0, 4.968665], [7.414397, 0.0, 10.534392], [2.811166, 1.4955, 4.903993], [13.498872, 1.4955, 10.472542], [7.510287, 0.0, 1.753599], [6.094833, 0.0, 7.305179], [4.721235, 0.0, 12.883022], [1.49526, 1.4955, 1.785668], [12.186288, 1.4955, 7.344007], [10.771316, 1.4955, 12.888814], [3.150653, 0.0, 3.791826], [1.745254, 0.0, 9.35459], [9.199049, 1.4955, 3.803178], [7.784078, 1.4955, 9.367768], [10.728324, -0.0, 1.13636], [9.328185, 0.0, 6.727883], [7.899751, 0.0, 12.302478], [4.656462, 1.4955, 1.141492], [3.243037, 1.4955, 6.687534], [13.940109, 1.4955, 12.253474], [12.112478, 0.0, 4.449962], [10.701063, 0.0, 10.007839], [5.99441, 1.4955, 4.41607], [4.589991, 1.4955, 9.984719], [9.620437, -0.0, 17.28911], [8.215779, 0.0, 22.786689], [3.627923, 1.4955, 17.284168], [14.304181, 1.4955, 22.771424], [13.571335, 0.0, 18.088188], [12.156028, 0.0, 23.570399], [7.435087, 1.4955, 18.063985], [6.019119, 1.4955, 23.558247], [5.16407, 0.0, 19.017718], [15.839586, -0.0, 24.498981], [11.147475, 1.4955, 19.043463], [9.735626, 1.4955, 24.532641], [10.604708, 0.0, 14.239819], [9.171369, 0.0, 19.735409], [7.755967, 0.0, 25.229031], [4.562026, 1.4955, 14.253671], [15.260863, 1.4955, 19.751837], [13.842104, 1.4955, 25.226533], [14.247162, 0.0, 15.210986], [12.834914, 0.0, 20.700775], [11.426948, 0.0, 26.188654], [8.209271, 1.4955, 15.192204], [6.805235, 1.4955, 20.703103], [5.39632, 1.4955, 26.222025], [6.089027, 0.0, 16.073436], [4.691826, 0.0, 21.550155], [15.337673, -0.0, 26.983238], [12.095562, 1.4955, 16.01114], [10.67587, 1.4955, 21.501418], [9.259855, 1.4955, 26.988892], [15.423807, 0.0, 18.390688], [14.000932, -0.0, 23.87549], [9.303624, 1.4955, 18.392215], [7.890553, 1.4955, 23.88557], [12.416303, 0.0, 14.901458], [10.994867, 0.0, 20.389307], [9.58517, 0.0, 25.880277], [6.364019, 1.4955, 14.943064], [4.976463, 1.4955, 20.419256], [15.655774, 1.4955, 25.87605], [6.500528, 0.0, 17.793459], [5.087822, 0.0, 23.275803], [12.540814, 1.4955, 17.786675], [11.12785, 1.4955, 23.275402], [9.226099, 0.0, 15.505654], [7.811261, 0.0, 21.012402], [6.413659, -0.0, 26.532611], [3.18108, 1.4955, 15.513576], [13.862169, 1.4955, 21.000119], [12.454601, 1.4955, 26.494759]]}}, "run_times": ["r²SCAN relaxation of a strained layer in the DFT code, 2 runs (20 atoms): 31 to 55 s each on 16 vCPUs (AMD EPYC, Intel Xeon).", "r²SCAN bands and permittivity of a strained layer in the DFT code, 2 runs (20 atoms): 77 to 80 s each on 16 vCPUs (AMD EPYC).", "r²SCAN, HSE06, dielectric-dependent hybrid and spin–orbit levels of a strained layer in the DFT code, 2 runs (20 atoms): 60 to 105 s each on 16 vCPUs (AMD EPYC, Intel Xeon).", "r²SCAN relaxation of the superlattice (100 atoms): 124 s on 16 vCPUs (Intel Xeon)."]}